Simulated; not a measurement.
{"formula": "Hf2TaRu5Si2", "space_group": "P4/mbm", "property": "Mössbauer parameters", "of": {"nucleus": "99Ru"}, "method": {"name": "r²SCAN", "program": "dft", "known_error": "In our tests its isomer shifts missed 11 measured ones by 0.06 mm/s on average, of a range of 1.9."}, "notes": ["The parameters are for atoms at rest. Velocities are for the γ ray of 89.4 keV. The coupling is eQVzz, for the excited level's tabulated quadrupole moment Q of +231 mb (Stone, IAEA, INDC(NDS)-0833, 2021). A site's number counts its element's sites in the structure's order.", "The isomer shift is against Ru metal, from the density at the nucleus by a straight line that is fitted to the measured shifts of 11 sites. Four of those are complex ions, which we calculated in salts of our own choice. We haven't compared this nucleus's calculated couplings with measured ones.", "Spin–orbit coupling is left out, which can move the gradients at and beside Hf and Ta. In our tests it moved some heavy elements' by next to nothing, and Bi's in Bi₂Se₃ by over half."], "values": {"sites": {"Ru1": {"isomer_shift_mm_per_s": -0.18, "quadrupole_coupling_mm_per_s": 0.6, "Vzz_1e21_V_per_m2": 7.73, "asymmetry": 0.23, "Vzz_axis": "along c"}, "Ru2": {"isomer_shift_mm_per_s": -0.23, "quadrupole_coupling_mm_per_s": 0.72, "Vzz_1e21_V_per_m2": 9.26, "asymmetry": 0.71, "Vzz_axis": "along c"}}, "mean_isomer_shift_mm_per_s": -0.22}, "structure": {"cell": {"a": 9.606, "c": 3.308}, "sites": [["Hf", "4g", 0.1735, 0.6735, 0], ["Ta", "2a", 0, 0, 0], ["Ru", "2c", 0, 0.5, 0.5], ["Ru", "8j", 0.071, 0.2088, 0.5], ["Si", "4g", 0.3761, 0.8761, 0]], "relaxed_in": "r²SCAN", "starting_structure": "a guess, made by putting other elements into another crystal's structure, and relaxing or resizing it with learned potentials"}, "ground_state": {"method": "r²SCAN", "program": "dft", "energy_above_hull_meV_per_atom": 0, "magnetic_order": "none"}, "notes_on_the_results": {"notes": ["By Löwdin's projections, Ru1's d orbitals hold 7.53 electrons, and dxy + dx²−y² − (dxz + dyz)/2 − dz² is −0.06, with z along the axis of Vzz; Ru2's d orbitals hold 7.44 electrons, and dxy + dx²−y² − (dxz + dyz)/2 − dz² is +0.01, with z along the axis of Vzz. These counts move charge from anions to cations, so they compare only between sites with like neighbours, and to about 0.03 electron. A positive imbalance makes Vzz more positive, but uneven p orbitals, which aren't counted, often outweigh it."]}, "run_times": {"this_property": ["r²SCAN single point with electric field gradients, 2 runs (20 atoms): 18 s (288 k-points) and 34 s (600 k-points) on 16 vCPUs (Intel Xeon).", "r²SCAN single point (20 atoms, 288 k-points): 35 s on 16 vCPUs (Intel Xeon).", "Together these used 23 vCPU-minutes."]}}